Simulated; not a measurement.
{"formula": "CaAg12", "space_group": "I4/mmm", "property": "optical response and colour of a metal", "method": {"name": "r²SCAN", "program": "dft", "known_error": "In our tests on 21 metals, its reflectance near 633 nm missed the measured one by 4 percentage points in the median, but by 19 to 28 in copper, TiN and AuAl₂, and in an earlier test by 38 in VN."}, "notes": ["The spectrum is that of independent particles, without local fields or spin–orbit coupling. The free electrons' damping isn't calculated, but taken as 0.1 eV. The transitions between bands are smeared by 0.1 eV, and their lifetimes, which would smooth peaks and dips, are left out.", "A reflectance is a flat surface's at normal incidence, and the colour is that of its mirror reflection in daylight. They and ε are means over polarisations. The film is free-standing and has that mean ε, and the sunlight is AM1.5G. The sphere is far smaller than the wavelength, and a value for a range is a mean over photon energy.", "r²SCAN puts the filled d bands of Ag too high, so any transitions from them begin too low, in a true metal by some tenths of an eV.", "The lowest plasmon is taken as the first energy at which ε₁ rises through zero with an ε₂ under 2, or under 5 if that zero is sharp. The strongest peak of energy loss can lie far higher."], "structure": {"cell": {"a": 9.494, "c": 5.486}, "sites": [["Ca", "2a", 0, 0, 0], ["Ag", "8f", 0.25, 0.25, 0.25], ["Ag", "8i", 0.3521, 0, 0], ["Ag", "8j", 0.2833, 0.5, 0]], "relaxed_in": "r²SCAN", "starting_structure": "a calculated one from the Alexandria database"}, "values": {"unscreened_plasma_energy_of_free_electrons_eV": 6.7, "least_unscreened_plasma_energy_over_polarisations_eV": 6.42, "polarisation_of_plasmon_and_onset": "none, as they are those of the mean ε", "lowest_plasmon_eV": 7.38, "interband_onset_eV": null, "reflectance_percent": {"450 nm": 82, "550 nm": 88, "633 nm": 90, "650 nm": 91}, "permittivity_at_633_nm": {"ε1": -17, "ε2": 3.8}, "interband_ε2": {"0.5 eV": 75, "0.75 eV": 59, "1 eV": 27, "1.25 eV": 12, "1.5 eV": 7.2, "2 eV": 3.1, "3 eV": 1.3, "5 eV": 4.1}, "plasmonic_quality_−ε1/ε2_at_633_nm": 4.4, "colour_CIELAB": {"L*": 95, "a*": -1, "b*": 5, "C*": 5}, "sunlight_absorbed_by_an_opaque_piece_percent": 13, "daylight_through_a_10_nm_film_percent": 52, "width_of_hyperbolic_range_eV": 0.0, "absorption_of_a_small_sphere_in_water_um2_per_um3": {"400 to 700 nm": 52, "700 to 1350 nm": 1.3}, "mean_interband_ε2_from_800_to_2500_nm": 33}, "ground_state": {"method": "r²SCAN", "program": "dft", "energy_above_hull_meV_per_atom": 28, "magnetic_order": "none"}, "notes_on_the_results": {"notes": ["The free electrons' plasma energy is 6.70 eV (6.8 across c and 6.4 along c). The mean ε₁ first rises through zero at 3.54 eV, but with an ε₂ of 3.1 that is too damped to count as a plasmon. With such a loss a zero counts only if its width is under a fifth of its energy, and this one's width is 2.38 eV. The lowest zero that is sharp, or has little loss, is the plasmon at 7.38 eV. By axis, the lowest plasmons are: 7.39 eV (a zero at 3.52 eV is too damped) across c and 7.35 eV (a zero at 3.63 eV is too damped) along c.", "Up to 8 eV, the mean ε₂ of the transitions between bands has a local peak of 4.9 at 4.4 eV. It is already over 1 at 0.3 eV, the lowest energy that is looked at, so no onset is given. A clear window, in which it stays under 1 just above the plasmon, is looked for only where the plasmon lies under 5 eV.", "At 633 nm, depending on the polarisation, it reflects 92% across c and 87% along c, a contrast of 4 points by the unrounded values.", "Between 0.5 and 5 eV, a small sphere of it in water absorbs with its most prominent peak at 3.02 eV, where its cross-section for each volume is 229 μm² per μm³ and ε is −3.5 + 1.3i. The sphere's plasmon needs ε₁ near −3.5 and a small ε₂.", "From 3.80 eV to 4.36 eV, ε₁ is negative for one polarisation and positive for another, and that is the widest of several such stretches. But to count as hyperbolic it has to be larger in size than ε₂ in both, and no such range is 0.05 eV wide. Within that stretch it comes nearest at 3.90 eV, where ε is 0.44 + 4.2i across c and −0.55 + 5.2i along c."]}, "run_times": {"this_property": ["r²SCAN single point with independent-particle optics (13 atoms, 256 k-points, 128-point k-mesh for the optics, 198 bands, k·p interpolation between the k-points): 3.5 min on 4 vCPUs (Intel Xeon)."]}}